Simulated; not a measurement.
{"reaction": "Zr(OtBu)4 + H2S → Zr(OtBu)3(SH) + tBuOH", "what": "Exchange of OtBu in tetrakis(tert-butoxo)zirconium with H2S, in the gas", "ligands": {"OtBu": "tert-butoxo", "SH": "sulfanyl"}, "about": "Each species is calculated as one uncharged molecule in vacuum, in its lowest form found, whatever its form in a real solid, liquid or vapour. Molecules are chosen to fill series, and some have never been made.", "series": ["Exchange of OtBu in M(OtBu)4 with H2S, in the gas", "Exchange of X in ZrX4 with H2S, in the gas", "Exchange of OtBu in Zr(OtBu)4 with a co-reactant, in the gas"], "method": {"program": "The DFT code, in Gaussian basis sets, with all electrons and scalar relativity (X2C).", "structures": "Shapes, conformers and spins were searched with the learned potential OrbMol-v2. The lowest few of each spin were then relaxed in PBE0-D3(BJ), which also gave the harmonic vibrations. That used x2c-TZVPPall on C and H, and the energies' basis on other atoms.", "energies": "Single points on those structures, each with a search for lower electronic states, in x2c-TZVPPall (quadruple zeta from K on) with added diffuse functions, and with no counterpoise correction. Open shells are unrestricted, and so is a singlet where that lowers it. Each species has the spin that is lowest in ωB97M-V, which is the main method. ωB97M(2) is a double hybrid.", "thermal_terms": "An ideal gas at 1 bar, of rigid rotors with PBE0-D3(BJ)'s unscaled harmonic vibrations. The entropy of modes under about 100 cm⁻¹ is damped by Grimme's formula. Only one conformer counts, so entropies and free energies of floppy molecules are rough. All the methods share these terms, and the spin–orbit shift.", "charges_and_bond_orders": "Intrinsic charges and spin populations come from the DFT code's own form of intrinsic atomic orbitals, and bond orders are Wiberg–Mayer indices in similar orbitals.", "spin_orbit_coupling": "Its shift is that of self-consistent two-component PBE0, in a triple-zeta basis with spin–orbit core potentials on heavy atoms. A light degenerate radical has its first-order lowering instead, and a free F, Cl or Br atom has its hydride's shift plus that lowering (an atom's from the DFT code's built-in PBE atom)."}, "check_against_measurements": "This reaction counts as unchecked, as the check had too few cases like it. On 30 measured exchange enthalpies (nearly all the mean, per ligand, of replacing all of a centre's halides, methyls or hydrides with HF or water), ωB97M-V is off by a mean of 5 kJ/mol (11%), and passes the marks that were set beforehand.", "check_of_the_search": "Of 139 random reactions that were searched again, with 2.5 times the effort and other random starts, 0 of 263 species and 2 of 32 saddles came out over 4 kJ/mol lower. The largest fall in a barrier was 41 kJ/mol (13%). The reaction enthalpies moved by a mean of 0.1 kJ/mol (0.04%). That leaves out 1 whose repeat hadn't ended.", "products_less_reactants": {"enthalpy_at_298_K_kJ_per_mol": {"ωB97M-V": 39.7, "PBE0-D3(BJ)": 31.9, "r²SCAN-D4": 33.9, "ωB97M(2)": 38.8}, "agreement": "The 4 values agree on its sign. They span 8 kJ/mol, or 20% of ωB97M-V's.", "its_parts_kJ_per_mol": {"ωB97M-V electronic energy": 31.5, "spin–orbit shift": 0.0, "PBE0-D3(BJ) zero-point energy": 11.7, "heating to 298 K": -3.4}, "PBE0-D3(BJ)_entropy_at_298_K_J_per_mol_K": 16, "ωB97M-V_Gibbs_energy_at_1_bar_kJ_per_mol": {"298 K": 35, "500 K": 30, "700 K": 24}, "D3(BJ)_dispersion's_part_of_PBE0's_value_kJ_per_mol": 4.5}, "barrier": {"path": "One step, in the reactant's spin, in which one molecule of the co-reactant binds to the centre, and passes a hydrogen to the leaving ligand's donor atom. No other mechanism was searched, and one may be faster. Any complex of the two reactants isn't calculated here. Where a Lewis acid meets a base such as NH3 or H2O, the barrier from their complex can be higher by 100 kJ/mol or more.", "search": "It's the lowest found in 48 tries with the learned potential OrbMol-v2, refined in PBE0-D3(BJ). Only the potential's own saddle, which lies close by, was followed downhill to both sides.", "check_against_measurements": "This kind of step is unchecked, as the check had no such case. A check on 9 measured activation energies (of β-hydride elimination from alkyls of B, Al and Ga, and of the decay of SiH4, Si2H6 and GeH4) missed its marks, as only 5 gave a saddle in PBE0. With ωB97M-V added for such saddles, 9 of the same cases give one, and ωB97M-V is off by a mean of 10 kJ/mol (6.3%), and most on Si2H6, whose saddle lies under its products. Its changes between like molecules are 83% off, and too few are clear for a verdict.", "notes": ["In enthalpy the saddle lies below the separate products, so parting those takes more than this barrier."], "from_the_separate_reactants_to_the_saddle_without_tunnelling": {"enthalpy_at_298_K_kJ_per_mol": {"ωB97M-V": 6.8, "PBE0-D3(BJ)": -4.2, "r²SCAN-D4": -7.2, "ωB97M(2)": 7.7}, "agreement": "The 4 values disagree on its sign. They span 15 kJ/mol, or 220% of ωB97M-V's.", "its_parts_kJ_per_mol": {"ωB97M-V electronic energy": 10.0, "spin–orbit shift": 0.0, "PBE0-D3(BJ) zero-point energy": 1.7, "heating to 298 K": -4.8}, "PBE0-D3(BJ)_entropy_at_298_K_J_per_mol_K": -191, "ωB97M-V_Gibbs_energy_at_1_bar_kJ_per_mol": {"298 K": 64, "500 K": 103, "700 K": 142}, "D3(BJ)_dispersion's_part_of_PBE0's_value_kJ_per_mol": -28.1}, "saddle_in_PBE0-D3(BJ)": {"imaginary_wavenumber_cm⁻¹": 788, "breaking": [{"bond": "S–H", "length_Å": 1.561, "order": 0.57}, {"bond": "Zr–O", "length_Å": 2.095, "order": 0.56}], "forming": [{"bond": "O–H", "length_Å": 1.291, "order": 0.33}, {"bond": "Zr–S", "length_Å": 2.959, "order": 0.26}], "moving_hydrogen's_intrinsic_charge_e": 0.23, "centre's_intrinsic_charge_e": 1.55, "atoms_Å": "Zr 0.000 0.000 0.000; C -1.292 -1.852 3.391; C -1.474 -0.420 2.906; C -1.092 0.571 3.997; C -2.911 -0.187 2.456; O -0.626 -0.214 1.806; H -1.939 -2.062 4.246; H -0.257 -2.020 3.692; H -1.536 -2.551 2.590; H -1.730 0.453 4.875; H -1.196 1.593 3.628; H -0.055 0.419 4.302; H -3.023 0.829 2.071; H -3.610 -0.325 3.283; H -3.173 -0.888 1.661; C -1.864 2.423 -2.540; C -1.370 2.779 -1.146; C -0.259 3.817 -1.220; C -2.515 3.275 -0.274; O -0.842 1.619 -0.553; H -2.273 3.301 -3.045; H -1.042 2.026 -3.137; H -2.645 1.663 -2.480; H 0.115 4.039 -0.218; H -0.619 4.745 -1.667; H 0.567 3.439 -1.824; H -3.292 2.512 -0.205; H -2.154 3.493 0.733; H -2.957 4.183 -0.689; C -0.306 -3.233 -2.535; C -1.339 -2.489 -1.700; C -2.092 -3.453 -0.794; C -2.304 -1.729 -2.599; O -0.665 -1.563 -0.887; H 0.411 -3.737 -1.884; H -0.783 -3.981 -3.171; H 0.235 -2.532 -3.172; H -1.396 -3.968 -0.130; H -2.813 -2.908 -0.182; H -2.631 -4.201 -1.379; H -2.848 -2.410 -3.257; H -3.029 -1.181 -1.994; H -1.756 -1.013 -3.214; C 2.862 -0.559 2.575; C 2.919 0.520 1.507; C 4.320 0.638 0.930; C 2.447 1.856 2.061; O 2.043 0.135 0.445; H 3.510 -0.305 3.416; H 1.841 -0.669 2.942; H 3.188 -1.515 2.163; H 4.350 1.395 0.144; H 5.032 0.921 1.707; H 4.636 -0.314 0.501; H 2.454 2.615 1.277; H 3.097 2.193 2.871; H 1.432 1.766 2.453; S 1.817 0.434 -2.294; H 2.282 0.340 -0.807; H 2.071 -0.861 -2.532"}}, "rates": {"method": "Transition-state theory for this one path, with no tunnelling or recrossing, for a free precursor molecule in 100 Pa of the co-reactant. It's capped where the step or its reverse would outrun the collisions of hard spheres 5 Å across. Where the two bind by over about 90 kJ/mol, most of the precursor can be held as their complex, and reacts more slowly than this. It's the forward rate alone, in the high-pressure limit, so a small molecule at a reactor's pressure can be far slower, and a surface far faster. The rates aren't checked against measurements, and an error of 10 kJ/mol changes one 8-fold at 300 °C. The methods share their entropies, whose error can be tenfold too, and isn't in the spread.", "200 °C": {"log10_of_the_rate_per_s": {"ωB97M-V": -0.8, "PBE0-D3(BJ)": 0.4, "r²SCAN-D4": 0.7, "ωB97M(2)": -0.9}, "spread_across_methods_in_powers_of_ten": 1.7, "in_ωB97M-V": {"set_by": "the saddle", "ΔH_kJ_per_mol": 8, "log10_of_the_prefactor_of_exp(−ΔH/RT)_per_s": 0.0}}, "300 °C": {"log10_of_the_rate_per_s": {"ωB97M-V": -0.6, "PBE0-D3(BJ)": 0.4, "r²SCAN-D4": 0.7, "ωB97M(2)": -0.7}, "spread_across_methods_in_powers_of_ten": 1.4, "in_ωB97M-V": {"set_by": "the saddle", "ΔH_kJ_per_mol": 9, "log10_of_the_prefactor_of_exp(−ΔH/RT)_per_s": 0.2}}, "400 °C": {"log10_of_the_rate_per_s": {"ωB97M-V": -0.4, "PBE0-D3(BJ)": 0.4, "r²SCAN-D4": 0.6, "ωB97M(2)": -0.5}, "spread_across_methods_in_powers_of_ten": 1.2, "in_ωB97M-V": {"set_by": "the saddle", "ΔH_kJ_per_mol": 9, "log10_of_the_prefactor_of_exp(−ΔH/RT)_per_s": 0.3}}}, "species": [{"species": "Zr(OtBu)4", "name": "tetrakis(tert-butoxo)zirconium", "formula": "C16H36O4Zr", "spin": "singlet", "starts_relaxed": {"by the learned potential": 48, "by DFT, until clearly higher": 2}, "in_PBE0-D3(BJ)": {"bonds_to_the_centre": [{"ligand": "OtBu", "count": 4, "distances_Å": {"Zr–O": 1.925}, "bond_order": 0.95, "relaxed_force_constant_N_per_m": 375, "ligand's_intrinsic_charge_e": -0.39}], "angles_degrees": {"O–Zr–O": [109, 110]}, "centre's_charge_e": {"intrinsic": 1.57, "Bader": 2.64}, "dipole_moment_D": 0.11, "highest_filled_level_eV": -7.36, "orbital_gap_eV": 7.01, "zero_point_energy_kJ_per_mol": 1315.2, "entropy_at_298_K_J_per_mol_K": 830, "strongest_harmonic_infrared_bands_[cm⁻¹,km/mol]": [[541, 213], [1068, 1450], [1227, 1169], [3046, 225], [3132, 631]], "atoms_Å": "Zr 0.000 0.000 0.000; C -2.573 0.757 3.046; C -1.778 -0.510 2.765; C -2.715 -1.685 2.515; C -0.833 -0.816 3.919; O -1.012 -0.303 1.610; H -3.195 0.643 3.937; H -3.220 0.990 2.199; H -1.896 1.599 3.202; H -3.331 -1.891 3.392; H -2.139 -2.580 2.276; H -3.374 -1.466 1.672; H -0.249 -1.712 3.699; H -1.384 -0.980 4.847; H -0.141 0.015 4.068; C -1.108 2.570 -2.963; C -1.022 2.807 -1.461; C 0.007 3.885 -1.148; C -2.385 3.189 -0.900; O -0.612 1.615 -0.849; H -1.434 3.471 -3.486; H -0.132 2.276 -3.353; H -1.817 1.768 -3.176; H 0.080 4.032 -0.069; H -0.265 4.836 -1.610; H 0.989 3.586 -1.519; H -3.111 2.401 -1.110; H -2.322 3.317 0.182; H -2.745 4.120 -1.341; C -1.286 -3.599 -1.440; C -0.394 -2.553 -2.095; C -1.039 -2.022 -3.368; C 0.982 -3.133 -2.393; O -0.239 -1.484 -1.202; H -2.259 -3.165 -1.199; H -1.441 -4.454 -2.101; H -0.831 -3.954 -0.514; H -2.013 -1.584 -3.142; H -0.410 -1.248 -3.813; H -1.179 -2.819 -4.101; H 0.913 -3.973 -3.088; H 1.624 -2.369 -2.834; H 1.449 -3.483 -1.471; C 3.471 0.103 2.177; C 3.229 0.372 0.698; C 4.028 -0.600 -0.161; C 3.589 1.811 0.351; O 1.867 0.181 0.431; H 4.522 0.240 2.436; H 2.872 0.783 2.785; H 3.183 -0.921 2.424; H 3.828 -0.418 -1.218; H 5.100 -0.491 0.014; H 3.741 -1.627 0.070; H 3.387 2.004 -0.705; H 4.645 2.011 0.544; H 2.990 2.502 0.946"}}, {"species": "H2S", "name": "hydrogen sulfide", "formula": "H2S", "smiles": "S", "spin": "singlet"}, {"species": "Zr(OtBu)3(SH)", "name": "tris(tert-butoxo)(sulfanyl)zirconium", "formula": "C12H28O3SZr", "spin": "singlet", "starts_relaxed": {"by the learned potential": 48, "by DFT, until clearly higher": 2}, "in_PBE0-D3(BJ)": {"bonds_to_the_centre": [{"ligand": "OtBu", "count": 3, "distances_Å": {"Zr–O": 1.905}, "bond_order": 1.04, "relaxed_force_constant_N_per_m": 387, "ligand's_intrinsic_charge_e": -0.33}, {"ligand": "SH", "count": 1, "distances_Å": {"Zr–S": 2.5}, "bond_order": 0.89, "relaxed_force_constant_N_per_m": 162, "ligand's_intrinsic_charge_e": -0.44}], "angles_degrees": {"O–Zr–O": [108, 111], "O–Zr–S": [106, 110, 111]}, "centre's_charge_e": {"intrinsic": 1.47, "Bader": 2.53}, "dipole_moment_D": 3.84, "highest_filled_level_eV": -6.68, "orbital_gap_eV": 6.24, "zero_point_energy_kJ_per_mol": 1010.5, "entropy_at_298_K_J_per_mol_K": 729, "strongest_harmonic_infrared_bands_[cm⁻¹,km/mol]": [[1061, 1002], [1220, 651], [1257, 162], [3131, 139], [3137, 285]], "atoms_Å": "Zr 0.000 0.000 0.000; C -0.541 2.746 -2.874; C -0.097 2.969 -1.437; C 1.226 3.718 -1.389; C -1.166 3.712 -0.649; O 0.099 1.709 -0.835; H -1.474 2.179 -2.899; H -0.702 3.697 -3.384; H 0.218 2.184 -3.420; H 1.996 3.157 -1.922; H 1.131 4.703 -1.850; H 1.550 3.847 -0.355; H -0.856 3.830 0.390; H -2.105 3.156 -0.669; H -1.344 4.702 -1.073; C -1.179 -3.108 -2.460; C -1.953 -1.981 -1.792; C -3.006 -2.536 -0.845; C -2.592 -1.075 -2.836; O -1.044 -1.214 -1.041; H -0.404 -2.699 -3.110; H -0.699 -3.734 -1.706; H -1.843 -3.734 -3.059; H -2.536 -3.159 -0.082; H -3.736 -3.142 -1.384; H -3.533 -1.721 -0.345; H -3.124 -0.256 -2.349; H -3.301 -1.630 -3.452; H -1.825 -0.651 -3.486; C -0.621 -0.259 4.062; C -1.473 0.329 2.947; C -2.813 -0.387 2.858; C -1.673 1.823 3.154; O -0.790 0.139 1.732; H -0.465 -1.326 3.895; H -1.103 -0.127 5.032; H 0.354 0.229 4.088; H -2.661 -1.450 2.667; H -3.409 0.027 2.042; H -3.377 -0.277 3.786; H -0.708 2.332 3.185; H -2.258 2.243 2.334; H -2.199 2.021 4.090; S 2.359 -0.809 0.175; H 1.982 -1.981 0.717"}}, {"species": "tBuOH", "name": "tert-butanol", "formula": "C4H10O", "smiles": "CC(C)(C)O", "spin": "singlet"}], "run_times": ["search over shapes, conformers and spins, with the learned potential OrbMol-v2, 4 runs (3 to 57 atoms): 17 to 752 s each on 4 vCPUs (AMD EPYC).", "PBE0-D3(BJ) relaxations and vibrations, in the DFT code (57 atoms): 741 s on 32 vCPUs (AMD EPYC).", "single points in four functionals, with PBE0's charges and bond orders, in the DFT code, 2 runs (57 to 60 atoms): 387 to 498 s each on 32 vCPUs (AMD EPYC).", "PBE0-D3(BJ) relaxations and vibrations, in the DFT code, 2 runs (3 to 15 atoms): 8 to 30 s each on 4 vCPUs (AMD EPYC).", "single points in four functionals, with PBE0's charges and bond orders, in the DFT code, 2 runs (3 to 15 atoms): 10 to 38 s each on 4 vCPUs (AMD EPYC).", "PBE0-D3(BJ) relaxations and vibrations, in the DFT code (45 atoms): 1,357 s on 16 vCPUs (AMD EPYC).", "single points in four functionals, with PBE0's charges and bond orders, in the DFT code (45 atoms): 370 s on 16 vCPUs (AMD EPYC).", "PBE0 single points without and with spin–orbit coupling, in the DFT code, 2 runs (45 to 57 atoms): 41 to 76 s each on 16 vCPUs (AMD EPYC).", "PBE0 single points without and with spin–orbit coupling, in the DFT code, 2 runs (3 to 15 atoms): 3 to 5 s each on 4 vCPUs (AMD EPYC).", "search for the saddle point, with the learned potential OrbMol-v2 (60 atoms): 2,944 s on 4 vCPUs (AMD EPYC).", "PBE0-D3(BJ) saddle search and vibrations, in the DFT code (60 atoms): 826 s on 32 vCPUs (AMD EPYC).", "PBE0 single points without and with spin–orbit coupling, in the DFT code (60 atoms): 147 s on 32 vCPUs (Intel Xeon)."]}